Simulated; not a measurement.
{"film": "organosilicate glass (SiCOH) with CH₂ as a quarter of its bridges", "gas": "He", "method": "Plane-wave PAW DFT in VASP 6.6.1, at Γ, in fixed periodic cells with one neutral molecule or atom of the gas. The learned potential PET-MAD-S 1.6, with D3, proposed the sites and paths, and chose the optimiser's steps. Any structure here was then relaxed on r²SCAN+rVV10's own forces, with a cutoff of 400 eV and VASP's standard PAW datasets for most non-metals. Those settings also gave the vibrations, and leave multiple bonds such as N₂'s about 1% too long. Energies are single points at those structures, with more accurate datasets and a cutoff of 600 eV, in r²SCAN+rVV10, rev-vdW-DF2, PBE0-D3(BJ) and r²SCAN. The last lacks long-range dispersion, and any of them may prefer another site or path than the first's. Spin is assumed to be absent. Energies have no zero-point or thermal term, unless they say so.", "cells": "The film is modelled by 5 periodic cells, with no surface, which were chosen from 12 for a low energy and a wide gap. Each was built from chosen groups, with no dangling bond, by Wooten, Winer and Weaire's bond switching on our own rough springs, at a chosen 1.75 g/cm³, so its chemistry is assumed, and a deposited film has more defects. The learned potential PET-MAD-S 1.6 then relaxed each, with or without a brief anneal, and kept whichever of 50 or more local disturbances lowered it, and r²SCAN+rVV10 relaxed it to zero stress. This case tried 5 of them, with their atoms relaxed again in VASP.", "check_against_measurements": "This case has no verdict of its own. r²SCAN+rVV10's medians, with zero-point energy, were compared with measurements by marks that were set beforehand. For He, Ne, H₂, O₂, Ar and N₂ in plain, melt-quenched amorphous SiO₂ they're 0.07 eV from silica glass's heats of solution on average, and five bind too strongly. That passes the mark of 0.1 eV, but is 64% of their mean size, so it shows little more than that they're small. SiO₂ of ordinary density that was built by bond switching does the same.", "known_errors": "These are in r²SCAN+rVV10, with percentages of the values' mean size. A case's cells scatter by 0.12 eV (33%) on average, as a standard deviation, so a median of five is itself rough. In cells of 22 films, nearly all of light elements, eight k-points, relaxing at the final settings, or single points in a second code (our DFT code) each moved the value by at most 0.006 eV (under 2%) on average, as did eight copies of the cell with one molecule, in the learned potential. A harder search from another seed found a site more than 0.05 eV lower in 1 of 30 cells, by 0.38 eV (57% of that one).", "film_alone": {"atoms_in_a_cell": {"Si": 32, "C": 16, "O": 48, "H": 32}, "density_g_per_cm3": 1.84, "median_gap_at_Γ_eV": {"r²SCAN+rVV10": 5.43, "rev-vdW-DF2": 4.61, "PBE0-D3(BJ)": 7.08, "r²SCAN": 5.59}}, "definitions": "A cell's energy of solution is that of moving one molecule or atom from the vacuum to the lowest site found in that cell, and is negative where it binds. The gas has to stay whole, with no new covalent bond, though it may bind to a metal's ion, and H₂O, NH₃, HF and H₂ to any cation. The potential relaxed it from dozens of starts in each cell, and r²SCAN+rVV10 from the lowest few of those. A real film also has rare sites that cells so small lack, which could hold the first of a gas more tightly. The gas's vibrations are harmonic, with the film held. One whose force constant is negative or under 0.05 eV/Å² is listed as soft, and is raised to that wherever it's used. The film's strain energy is that of its atoms as they stand, with the gas taken away, minus the relaxed film's. Two of the film's atoms count as bonded up to 0.33 Å beyond their covalent radii's sum, but not a metal to a metal, Si or Ge, nor two cations that only share an edge. A bond is listed as broken or made only if their distance also changes by more than 0.5 Å.", "cells_with_a_value": 5, "median_energy_of_solution_eV": {"r²SCAN+rVV10": -0.03, "rev-vdW-DF2": -0.04, "PBE0-D3(BJ)": -0.04, "r²SCAN": 0.0}, "methods_with_dispersion_agree": {"on_the_sign": true, "spread_eV": 0.01}, "r²SCAN+rVV10's_median_with_the_gas's_zero-point_energy_eV": -0.02, "by_cell": {"cell 1": {"energy_above_the_free_gas_eV": {"r²SCAN+rVV10": -0.03, "rev-vdW-DF2": -0.04, "PBE0-D3(BJ)": -0.04, "r²SCAN": -0.01}, "r²SCAN+rVV10": {"zero-point_energy_above_the_free_gas's_eV": 0.01, "gas's_wavenumbers_per_cm": ["soft", "soft", "soft"], "nearest_contacts_Å": "He···O 3.17, He···H 3.22, He···O 3.36, He···O 3.44, He···O 3.46, He···O 3.57", "gas's_Bader_charge": 0.0, "from_its_centre_to_the_untouched_film's_nearest_atom_Å": 3.18, "film's_largest_move_Å": "O 0.02", "film's_strain_energy_eV": 0.0, "film's_bonds_changed": "none", "film's_atoms_within_4_Å_of_that_centre": "O 2.75 -0.11 -1.57; H -0.78 -1.55 2.72; O 0.84 -0.99 -3.10; O -1.02 -2.55 -2.06; O 3.33 0.31 0.88; O 1.88 -0.55 2.98; Si 0.46 -2.51 -2.70; O 1.59 -3.09 -1.70; Si 2.31 -0.30 -3.10"}}, "cell 2": {"energy_above_the_free_gas_eV": {"r²SCAN+rVV10": -0.03, "rev-vdW-DF2": -0.04, "PBE0-D3(BJ)": -0.04, "r²SCAN": 0.0}, "r²SCAN+rVV10": {"zero-point_energy_above_the_free_gas's_eV": 0.02, "gas's_wavenumbers_per_cm": ["soft", 80, 140], "nearest_contacts_Å": "He···H 2.59, He···H 3.03, He···O 3.03, He···O 3.04, He···O 3.13, He···H 3.13", "gas's_Bader_charge": -0.01, "from_its_centre_to_the_untouched_film's_nearest_atom_Å": 2.57, "film's_largest_move_Å": "H 0.05", "film's_strain_energy_eV": 0.0, "film's_bonds_changed": "none", "film's_atoms_within_4_Å_of_that_centre": "H 2.38 0.38 0.95; H 1.63 -2.04 -1.54; O -1.68 -2.07 1.43; O -2.51 0.00 -1.71; O -2.12 2.27 -0.41; H -0.20 2.56 1.79; O -3.09 0.07 0.82; H 2.26 2.13 0.86; Si -3.05 0.94 -0.52; C 2.58 1.31 1.51; H 1.03 -3.14 -0.30; Si -2.55 -0.83 2.03; O -1.64 0.10 2.94; O -1.27 -2.06 -2.57; O 1.11 -0.28 3.36; C 1.25 -3.06 -1.37; Si 1.48 1.28 3.03; C -0.05 2.35 2.86; O 0.66 -2.76 2.43; Si -2.76 -1.47 -2.35; O -0.34 3.25 -2.16; Si -0.81 -3.28 2.07"}}, "cell 3": {"energy_above_the_free_gas_eV": {"r²SCAN+rVV10": -0.03, "rev-vdW-DF2": -0.03, "PBE0-D3(BJ)": -0.03, "r²SCAN": 0.02}, "r²SCAN+rVV10": {"zero-point_energy_above_the_free_gas's_eV": 0.02, "gas's_wavenumbers_per_cm": [80, 110, 180], "nearest_contacts_Å": "He···H 2.42, He···H 2.62, He···H 2.63, He···O 2.87, He···O 2.90, He···H 3.02", "gas's_Bader_charge": -0.01, "from_its_centre_to_the_untouched_film's_nearest_atom_Å": 2.35, "film's_largest_move_Å": "H 0.08", "film's_strain_energy_eV": 0.0, "film's_bonds_changed": "none", "film's_atoms_within_4_Å_of_that_centre": "H 0.71 0.98 -2.09; H 2.34 0.48 1.07; H 0.43 2.57 0.38; O -1.88 -0.67 2.06; O -0.13 -2.55 1.36; H 2.52 -1.37 -0.96; O -0.30 1.22 2.86; O -2.03 -0.68 -2.30; C 0.08 1.15 -2.98; O 0.42 -1.57 -2.81; O -1.86 2.34 -1.33; Si -1.66 -2.24 1.74; Si -0.72 -0.50 -3.24; C 2.50 0.78 2.11; Si 1.12 1.95 2.59; C 0.82 3.16 1.22; Si -1.57 0.35 3.29; O -2.58 -2.66 0.49; Si -0.85 2.69 -2.58; O 2.10 -2.00 2.63; Si 1.26 -3.18 1.92; H -3.34 1.58 1.31; C 2.89 -2.16 -1.62"}}, "cell 4": {"energy_above_the_free_gas_eV": {"r²SCAN+rVV10": -0.03, "rev-vdW-DF2": -0.05, "PBE0-D3(BJ)": -0.04, "r²SCAN": 0.0}, "r²SCAN+rVV10": {"zero-point_energy_above_the_free_gas's_eV": 0.01, "gas's_wavenumbers_per_cm": ["soft", 60, 90], "nearest_contacts_Å": "He···H 2.80, He···H 2.95, He···H 3.02, He···O 3.15, He···H 3.22, He···O 3.24", "gas's_Bader_charge": -0.01, "from_its_centre_to_the_untouched_film's_nearest_atom_Å": 2.79, "film's_largest_move_Å": "H 0.02", "film's_strain_energy_eV": 0.0, "film's_bonds_changed": "none", "film's_atoms_within_4_Å_of_that_centre": "H 1.47 0.08 -2.38; H -2.22 -0.37 -1.90; H -2.50 0.06 1.69; O 2.49 -1.93 -0.06; H 2.26 2.24 -0.48; O -2.54 1.98 -0.37; O 0.48 -3.08 -1.35; H 2.01 2.48 1.26; O -1.05 2.04 -2.59; Si -1.66 2.91 -1.37; O -0.44 3.57 -0.56; H 1.95 1.76 -2.55; C 2.08 0.76 -2.99; C 2.25 3.00 0.32; Si 1.74 -3.34 -0.34; H 3.69 0.53 0.95; C -2.60 -0.27 -2.93; C -3.52 0.46 1.85"}}, "cell 5": {"energy_above_the_free_gas_eV": {"r²SCAN+rVV10": -0.04, "rev-vdW-DF2": -0.05, "PBE0-D3(BJ)": -0.05, "r²SCAN": 0.0}, "r²SCAN+rVV10": {"zero-point_energy_above_the_free_gas's_eV": 0.01, "gas's_wavenumbers_per_cm": ["soft", "soft", 90], "nearest_contacts_Å": "He···H 2.93, He···H 3.02, He···O 3.10, He···O 3.20, He···H 3.35, He···O 3.37", "gas's_Bader_charge": -0.01, "from_its_centre_to_the_untouched_film's_nearest_atom_Å": 2.93, "film's_largest_move_Å": "O 0.01", "film's_strain_energy_eV": 0.0, "film's_bonds_changed": "none", "film's_atoms_within_4_Å_of_that_centre": "H -1.04 -2.58 0.93; H 0.69 -2.84 0.78; O 0.29 1.85 -2.47; O -3.10 -0.70 0.42; H 2.83 -1.78 0.10; O -2.07 -2.20 -1.49; O -1.21 1.45 2.80; O 1.29 -0.48 -3.11; O -0.55 -1.07 3.18; C -0.20 -3.15 1.34; O 1.25 0.89 3.30; Si -0.27 0.44 3.66; Si 1.51 1.11 -3.24; H 0.35 -3.18 -1.96; Si -3.40 -1.42 -1.00"}}}, "run_times": ["r²SCAN+rVV10 relaxation and vibrations of the free gas, in VASP (1 atoms): 45 s on 16 vCPUs (AMD EPYC).", "single points in r²SCAN+rVV10, then rev-vdW-DF2, then r²SCAN, then PBE0-D3(BJ), in VASP, 16 runs (1 to 129 atoms): 185 to 1,650 s each on 16 vCPUs (AMD EPYC, Intel Xeon).", "r²SCAN+rVV10 relaxation of the film alone, in VASP, 6 runs (128 atoms): 177 to 333 s each on 16 vCPUs (AMD EPYC, Intel Xeon).", "the search for sites and paths with the learned potential PET-MAD-S 1.6, 5 runs (129 atoms): 1,091 to 2,018 s each on 16 vCPUs (AMD EPYC, Intel Xeon).", "r²SCAN+rVV10 relaxation of the gas at a site, in VASP, 20 runs (129 atoms): 154 to 1,344 s each on 16 vCPUs (AMD EPYC, Intel Xeon).", "r²SCAN+rVV10 search for the saddle at a top, in VASP, 32 runs (129 atoms): 286 to 1,657 s each on 16 vCPUs (AMD EPYC, Intel Xeon).", "r²SCAN+rVV10 relaxations from both sides of the highest top, in VASP, 5 runs (129 atoms): 707 to 2,730 s each on 16 vCPUs (AMD EPYC, Intel Xeon).", "single points in r²SCAN+rVV10, in VASP, 10 runs (128 atoms): 228 to 506 s each on 16 vCPUs (AMD EPYC, Intel Xeon).", "r²SCAN+rVV10 vibrations of the gas in the held film, in VASP, 10 runs (129 atoms): 298 to 590 s each on 16 vCPUs (AMD EPYC)."]}